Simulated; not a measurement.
{"formula": "Mg2Ge", "space_group": "P4/nmm", "property": "plasma frequency and Fermi velocity", "method": {"name": "r²SCAN", "program": "The DFT code and BoltzTraP2 26.3.1", "known_error": "In our tests on 28 metals, its plasma frequencies missed the measured ones by 13% in the median and were mostly too high, most of all in the magnets Fe and FeSn, at 1.7 and 2.6 times the measured."}, "notes": ["BoltzTraP2 interpolated the bands from 168 irreducible k-points. The sums over the Fermi surface are at 300 K, without spin–orbit coupling. The plasma frequency is Drude's, unscreened. All electrons are taken to have one mean free path λ, which isn't calculated. Correlations that make electrons heavier are left out."], "structure": {"origin_choice": 2, "cell": {"a": 4.199, "c": 6.917}, "sites": [["Mg", "2a", 0.75, 0.25, 0], ["Mg", "2c", 0.25, 0.25, 0.3577], ["Ge", "2c", 0.25, 0.25, 0.7445]], "relaxed_in": "r²SCAN", "starting_structure": "a calculated one from the Alexandria database"}, "values": {"plasma_frequency_eV": 3.89, "rms_fermi_velocity_1e5_m_per_s": 6.49, "resistivity_times_mean_free_path_1e-16_ohm_m2": 23.0, "lowest_plasma_frequency_eV": 2.85, "highest_plasma_frequency_eV": 4.32, "resistivity_times_mean_free_path_along_best_axis_1e-16_ohm_m2": 19.2, "resistivity_times_mean_free_path_along_worst_axis_1e-16_ohm_m2": 38.3}, "ground_state": {"method": "r²SCAN", "program": "dft", "energy_above_hull_meV_per_atom": 129, "magnetic_order": "none"}, "notes_on_the_results": {"notes": ["The plasma frequency is 4.32 eV in the ab plane and 2.85 along c, with a root mean square of 3.89. On their own k-mesh, these sums have 0.28 states per eV and atom at the Fermi level.", "The resistivity times λ is 19.2 × 10⁻¹⁶ Ω m² in the ab plane and 38.3 along c, with a harmonic mean of 23.0.", "The remaining notes are on the crystal's structure and ground state.", "The crystal lies 129 meV per atom above another structure of this formula, a measured one (COD 9009014) in space group Fm-3m."]}, "run_times": {"this_property": ["r²SCAN single point with band energies, 2 runs (6 atoms, 384 k-points): 10 s (bands at 72 k-points) and 10 s (bands at 168 k-points) on 4 vCPUs (AMD EPYC).", "r²SCAN single point with band energies (6 atoms, 384 k-points, bands at 320 k-points): 10 s on 16 vCPUs (AMD EPYC).", "BoltzTraP2, band interpolation and Boltzmann transport, 2 runs (6 atoms, 5 bands): 9 s (168 irreducible k-points) and 10 s (72 irreducible k-points) on 4 vCPUs (Intel Xeon).", "Together these used 5.3 vCPU-minutes."]}}